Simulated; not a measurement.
{"material": "amorphous Ca₀.₈B₀.₂O₁.₁ on GaN", "family": "amorphous insulators on GaN and silicon carbide", "design": {"channel": "GaN", "host": "Ca", "guest": "B", "share": 0.2, "nitrogen": 0}, "what": "one periodic stack of amorphous Ca₀.₈B₀.₂O₁.₁ and GaN(0001), with two interfaces", "formula": "Ca48Ga120B12H18N120O75", "method": "Quenched from the melt with the learned potential PET-MAD, and partly relaxed in r²SCAN with the channel's inner planes held. The barriers use this stack's line-up, HSE06 edges for the channel, and dielectric-dependent PBE0 edges for the vibrating glass. The channel is two mirrored halves, whose backs are capped with hydrogen and face each other across a gap.", "check_against_measurements": {"summary": "Barriers for holes were compared with 18 photoemission values from three groups, mostly of simple oxides on GaN. A change of insulator within one group's values was 0.63 eV off, against 1.03 eV for predicting no change, but among the metal oxides alone it was hardly better than predicting no change. Barriers for electrons failed the same check (1.6 eV off, no better than no change), and oxynitrides, the interface's own dipole and the other properties are unchecked.", "properties": {"barrier for holes": {"bar": "missed, with an error in a change of 0.63 eV, where 0.5 was allowed and predicting no change gives 1.03", "least_change_taken_as_resolved": "0.65 eV"}}, "failed": {"barrier for electrons": "an error in a change of 1.63 eV, against a bar of 0.50 and 1.60 for predicting no change"}}, "known_limit": "Against 12 measured cases on GaN and SiC, ten of this method's conduction edges were within about 0.8 eV, as often high as low. MgO's was about 3 eV too low, and that of an oxide of Al and Ti 1.5 eV too high. So a change in the barrier for electrons between insulators was no better than predicting none.", "caveats": ["By our own rule, a cell is partly crystallised if its cations' strongest Bragg peak is over half a perfect crystal's. Glassy ones have 0.15 to 0.4 of it, and some lie between.", "The hybrid's gaps of these glasses can miss those of real films by about 2 eV either way. Silica's is 9.9 eV against a measured 8.9 (Afanas'ev and Stesmans, 2000), and MgO's barriers on GaN are 2.3 eV for holes and 0.1 for electrons, against a measured 1.2 and 2.8 (Supardan and colleagues, 2019)."], "quench_ps": 13.8, "partly_crystallised": false, "strongest_bragg_peak_of_the_cations": 0.174, "barriers_ev": {"electrons": 1.171, "holes": 1.144}, "r2scan_gap_at_one_k_point_ev": 2.056, "largest_force_left_ev_angstrom": 0.1, "structure_from_learned_potential": {"lattice_angstrom": [[9.567, 5.524, 0.0], [-9.567, 5.524, 0.0], [0.0, 0.0, 51.965]], "sites_fractional": [["Ga", 0.9949, 0.4948, 0.5421], ["Ga", 0.1661, 0.8281, 0.5418], ["Ga", 0.0114, 0.0014, 0.5413], ["Ga", 0.1696, 0.3325, 0.5377], ["Ga", 0.3303, 0.6649, 0.5387], ["Ga", 0.3396, 0.1687, 0.5391], ["Ga", 0.5009, 0.5017, 0.5362], ["Ga", 0.6718, 0.832, 0.5414], ["Ga", 0.5064, 0.0046, 0.5426], ["Ga", 0.6663, 0.3398, 0.5387], ["Ga", 0.8385, 0.669, 0.5397], ["Ga", 0.8422, 0.1634, 0.5429], ["N", 0.1626, 0.6604, 0.5279], ["N", 0.3367, 0.9988, 0.5289], ["N", 0.1741, 0.1691, 0.5271], ["N", 0.333, 0.5012, 0.5255], ["N", 0.5018, 0.8344, 0.5293], ["N", 0.5004, 0.3346, 0.5259], ["N", 0.6693, 0.6674, 0.527], ["N", 0.8391, 0.9986, 0.5286], ["N", 0.6741, 0.171, 0.5297], ["N", 0.8343, 0.4999, 0.5271], ["N", 0.0062, 0.8351, 0.5274], ["N", 0.0014, 0.3309, 0.5283], ["Ga", 0.1652, 0.6656, 0.4904], ["Ga", 0.3336, 0.9988, 0.4909], ["Ga", 0.1672, 0.1663, 0.4897], ["Ga", 0.3328, 0.5003, 0.4888], ["Ga", 0.5008, 0.834, 0.4908], ["Ga", 0.4999, 0.3329, 0.4889], ["Ga", 0.6681, 0.6679, 0.4897], ["Ga", 0.8345, 0.0002, 0.4909], ["Ga", 0.6681, 0.1669, 0.4911], ["Ga", 0.834, 0.5003, 0.49], ["Ga", 0.0013, 0.834, 0.4903], ["Ga", 0.9992, 0.3331, 0.4905], ["N", 0.0, 0.5, 0.4776], ["N", 0.1667, 0.8333, 0.4776], ["N", 0.0, 0.0, 0.4776], ["N", 0.1667, 0.3333, 0.4776], ["N", 0.3333, 0.6667, 0.4776], ["N", 0.3333, 0.1667, 0.4776], ["N", 0.5, 0.5, 0.4776], ["N", 0.6667, 0.8333, 0.4776], ["N", 0.5, 0.0, 0.4776], ["N", 0.6667, 0.3333, 0.4776], ["N", 0.8333, 0.6667, 0.4776], ["N", 0.8333, 0.1667, 0.4776], ["Ga", 0.0, 0.5, 0.44], ["Ga", 0.1667, 0.8333, 0.44], ["Ga", 0.0, 0.0, 0.44], ["Ga", 0.1667, 0.3333, 0.44], ["Ga", 0.3333, 0.6667, 0.44], ["Ga", 0.3333, 0.1667, 0.44], ["Ga", 0.5, 0.5, 0.44], ["Ga", 0.6667, 0.8333, 0.44], ["Ga", 0.5, 0.0, 0.44], ["Ga", 0.6667, 0.3333, 0.44], ["Ga", 0.8333, 0.6667, 0.44], ["Ga", 0.8333, 0.1667, 0.44], ["N", 0.1667, 0.6667, 0.4277], ["N", 0.3333, 1.0, 0.4277], ["N", 0.1667, 0.1667, 0.4277], ["N", 0.3333, 0.5, 0.4277], ["N", 0.5, 0.8333, 0.4277], ["N", 0.5, 0.3333, 0.4277], ["N", 0.6667, 0.6667, 0.4277], ["N", 0.8333, 1.0, 0.4277], ["N", 0.6667, 0.1667, 0.4277], ["N", 0.8333, 0.5, 0.4277], ["N", 0.0, 0.8333, 0.4277], ["N", 1.0, 0.3333, 0.4277], ["Ga", 0.1667, 0.6667, 0.39], ["Ga", 0.3333, 1.0, 0.39], ["Ga", 0.1667, 0.1667, 0.39], ["Ga", 0.3333, 0.5, 0.39], ["Ga", 0.5, 0.8333, 0.39], ["Ga", 0.5, 0.3333, 0.39], ["Ga", 0.6667, 0.6667, 0.39], ["Ga", 0.8333, 1.0, 0.39], ["Ga", 0.6667, 0.1667, 0.39], ["Ga", 0.8333, 0.5, 0.39], ["Ga", 0.0, 0.8333, 0.39], ["Ga", 1.0, 0.3333, 0.39], ["N", 0.0, 0.5, 0.3777], ["N", 0.1667, 0.8333, 0.3777], ["N", 0.0, 0.0, 0.3777], ["N", 0.1667, 0.3333, 0.3777], ["N", 0.3333, 0.6667, 0.3777], ["N", 0.3333, 0.1667, 0.3777], ["N", 0.5, 0.5, 0.3777], ["N", 0.6667, 0.8333, 0.3777], ["N", 0.5, 0.0, 0.3777], ["N", 0.6667, 0.3333, 0.3777], ["N", 0.8333, 0.6667, 0.3777], ["N", 0.8333, 0.1667, 0.3777], ["Ga", 0.0, 0.5, 0.34], ["Ga", 0.1667, 0.8333, 0.34], ["Ga", 0.0, 0.0, 0.34], ["Ga", 0.1667, 0.3333, 0.34], ["Ga", 0.3333, 0.6667, 0.34], ["Ga", 0.3333, 0.1667, 0.34], ["Ga", 0.5, 0.5, 0.34], ["Ga", 0.6667, 0.8333, 0.34], ["Ga", 0.5, 0.0, 0.34], ["Ga", 0.6667, 0.3333, 0.34], ["Ga", 0.8333, 0.6667, 0.34], ["Ga", 0.8333, 0.1667, 0.34], ["N", 0.1667, 0.6667, 0.3277], ["N", 0.3333, 1.0, 0.3277], ["N", 0.1667, 0.1667, 0.3277], ["N", 0.3333, 0.5, 0.3277], ["N", 0.5, 0.8333, 0.3277], ["N", 0.5, 0.3333, 0.3277], ["N", 0.6667, 0.6667, 0.3277], ["N", 0.8333, 1.0, 0.3277], ["N", 0.6667, 0.1667, 0.3277], ["N", 0.8333, 0.5, 0.3277], ["N", 0.0, 0.8333, 0.3277], ["N", 1.0, 0.3333, 0.3277], ["H", 0.3333, 1.0, 0.3081], ["H", 0.1667, 0.1667, 0.3081], ["H", 0.3333, 0.5, 0.3081], ["H", 0.5, 0.8333, 0.3081], ["H", 0.6667, 0.6667, 0.3081], ["H", 0.6667, 0.1667, 0.3081], ["H", 0.8333, 0.5, 0.3081], ["H", 0.0, 0.8333, 0.3081], ["H", 1.0, 0.3333, 0.3081], ["Ga", 0.0044, 0.4951, 0.0034], ["Ga", 0.1644, 0.8277, 0.999], ["Ga", 0.0042, 0.0039, 0.9975], ["Ga", 0.1734, 0.3329, 0.0008], ["Ga", 0.3397, 0.6611, 0.9996], ["Ga", 0.3375, 0.1639, 0.9988], ["Ga", 0.5174, 0.4975, 0.003], ["Ga", 0.678, 0.832, 0.9975], ["Ga", 0.5042, 0.9957, 0.9977], ["Ga", 0.6705, 0.3457, 0.0021], ["Ga", 0.8194, 0.6472, 0.0033], ["Ga", 0.838, 0.1732, 0.9975], ["N", 0.1737, 0.6644, 0.012], ["N", 0.3341, 0.9948, 0.0111], ["N", 0.1714, 0.1647, 0.0119], ["N", 0.3446, 0.4977, 0.0122], ["N", 0.5067, 0.8295, 0.011], ["N", 0.497, 0.3247, 0.0144], ["N", 0.6687, 0.6694, 0.0147], ["N", 0.8371, 0.0056, 0.0104], ["N", 0.6688, 0.1714, 0.0102], ["N", 0.8415, 0.4975, 0.0154], ["N", 0.9919, 0.8255, 0.0105], ["N", 0.006, 0.3289, 0.0131], ["Ga", 0.1685, 0.6675, 0.0499], ["Ga", 0.3341, 0.9997, 0.049], ["Ga", 0.1674, 0.166, 0.0495], ["Ga", 0.3346, 0.5, 0.0501], ["Ga", 0.5014, 0.8329, 0.0489], ["Ga", 0.4987, 0.3314, 0.0512], ["Ga", 0.6667, 0.6682, 0.0513], ["Ga", 0.834, 0.0009, 0.0486], ["Ga", 0.667, 0.1666, 0.049], ["Ga", 0.8341, 0.4996, 0.0519], ["Ga", 0.9993, 0.8332, 0.0492], ["Ga", 0.0001, 0.3313, 0.0503], ["N", 0.0, 0.5, 0.0623], ["N", 0.1667, 0.8333, 0.0623], ["N", 0.0, 0.0, 0.0623], ["N", 0.1667, 0.3333, 0.0623], ["N", 0.3333, 0.6667, 0.0623], ["N", 0.3333, 0.1667, 0.0623], ["N", 0.5, 0.5, 0.0623], ["N", 0.6667, 0.8333, 0.0623], ["N", 0.5, 0.0, 0.0623], ["N", 0.6667, 0.3333, 0.0623], ["N", 0.8333, 0.6667, 0.0623], ["N", 0.8333, 0.1667, 0.0623], ["Ga", 0.0, 0.5, 0.1], ["Ga", 0.1667, 0.8333, 0.1], ["Ga", 0.0, 0.0, 0.1], ["Ga", 0.1667, 0.3333, 0.1], ["Ga", 0.3333, 0.6667, 0.1], ["Ga", 0.3333, 0.1667, 0.1], ["Ga", 0.5, 0.5, 0.1], ["Ga", 0.6667, 0.8333, 0.1], ["Ga", 0.5, 0.0, 0.1], ["Ga", 0.6667, 0.3333, 0.1], ["Ga", 0.8333, 0.6667, 0.1], ["Ga", 0.8333, 0.1667, 0.1], ["N", 0.1667, 0.6667, 0.1123], ["N", 0.3333, 1.0, 0.1123], ["N", 0.1667, 0.1667, 0.1123], ["N", 0.3333, 0.5, 0.1123], ["N", 0.5, 0.8333, 0.1123], ["N", 0.5, 0.3333, 0.1123], ["N", 0.6667, 0.6667, 0.1123], ["N", 0.8333, 1.0, 0.1123], ["N", 0.6667, 0.1667, 0.1123], ["N", 0.8333, 0.5, 0.1123], ["N", 0.0, 0.8333, 0.1123], ["N", 1.0, 0.3333, 0.1123], ["Ga", 0.1667, 0.6667, 0.1499], ["Ga", 0.3333, 1.0, 0.1499], ["Ga", 0.1667, 0.1667, 0.1499], ["Ga", 0.3333, 0.5, 0.1499], ["Ga", 0.5, 0.8333, 0.1499], ["Ga", 0.5, 0.3333, 0.1499], ["Ga", 0.6667, 0.6667, 0.1499], ["Ga", 0.8333, 1.0, 0.1499], ["Ga", 0.6667, 0.1667, 0.1499], ["Ga", 0.8333, 0.5, 0.1499], ["Ga", 0.0, 0.8333, 0.1499], ["Ga", 1.0, 0.3333, 0.1499], ["N", 0.0, 0.5, 0.1623], ["N", 0.1667, 0.8333, 0.1623], ["N", 0.0, 0.0, 0.1623], ["N", 0.1667, 0.3333, 0.1623], ["N", 0.3333, 0.6667, 0.1623], ["N", 0.3333, 0.1667, 0.1623], ["N", 0.5, 0.5, 0.1623], ["N", 0.6667, 0.8333, 0.1623], ["N", 0.5, 0.0, 0.1623], ["N", 0.6667, 0.3333, 0.1623], ["N", 0.8333, 0.6667, 0.1623], ["N", 0.8333, 0.1667, 0.1623], ["Ga", 0.0, 0.5, 0.1999], ["Ga", 0.1667, 0.8333, 0.1999], ["Ga", 0.0, 0.0, 0.1999], ["Ga", 0.1667, 0.3333, 0.1999], ["Ga", 0.3333, 0.6667, 0.1999], ["Ga", 0.3333, 0.1667, 0.1999], ["Ga", 0.5, 0.5, 0.1999], ["Ga", 0.6667, 0.8333, 0.1999], ["Ga", 0.5, 0.0, 0.1999], ["Ga", 0.6667, 0.3333, 0.1999], ["Ga", 0.8333, 0.6667, 0.1999], ["Ga", 0.8333, 0.1667, 0.1999], ["N", 0.1667, 0.6667, 0.2122], ["N", 0.3333, 1.0, 0.2122], ["N", 0.1667, 0.1667, 0.2122], ["N", 0.3333, 0.5, 0.2122], ["N", 0.5, 0.8333, 0.2122], ["N", 0.5, 0.3333, 0.2122], ["N", 0.6667, 0.6667, 0.2122], ["N", 0.8333, 1.0, 0.2122], ["N", 0.6667, 0.1667, 0.2122], ["N", 0.8333, 0.5, 0.2122], ["N", 0.0, 0.8333, 0.2122], ["N", 1.0, 0.3333, 0.2122], ["H", 0.3333, 1.0, 0.2319], ["H", 0.1667, 0.1667, 0.2319], ["H", 0.3333, 0.5, 0.2319], ["H", 0.5, 0.8333, 0.2319], ["H", 0.6667, 0.6667, 0.2319], ["H", 0.6667, 0.1667, 0.2319], ["H", 0.8333, 0.5, 0.2319], ["H", 0.0, 0.8333, 0.2319], ["H", 1.0, 0.3333, 0.2319], ["O", 0.9244, 0.367, 0.672], ["O", 0.8542, 0.2202, 0.9623], ["O", 0.9594, 0.465, 0.5766], ["O", 0.8062, 0.8975, 0.7714], ["O", 0.9874, 0.1261, 0.6357], ["O", 0.6291, 0.3541, 0.5745], ["O", 0.2819, 0.9018, 0.7551], ["B", 0.5009, 0.3011, 0.5867], ["Ca", 0.893, 0.2283, 0.8399], ["O", 0.4569, 0.1991, 0.6811], ["Ca", 0.451, 0.1533, 0.8837], ["O", 0.9768, 0.6948, 0.9179], ["B", 0.9261, 0.3554, 0.9531], ["O", 0.1382, 0.3675, 0.8416], ["O", 0.1767, 0.149, 0.7464], ["O", 0.0589, 0.0314, 0.5751], ["B", 0.4022, 0.0732, 0.8335], ["Ca", 0.3222, 0.9752, 0.5987], ["Ca", 0.535, 0.8678, 0.8479], ["Ca", 0.8086, 0.695, 0.7734], ["Ca", 0.1335, 0.787, 0.7212], ["B", 0.9404, 0.4067, 0.6463], ["Ca", 0.8528, 0.9084, 0.816], ["Ca", 0.3081, 0.6427, 0.6381], ["O", 0.4144, 0.2, 0.8415], ["Ca", 0.3319, 0.9889, 0.6597], ["Ca", 0.9343, 0.5851, 0.8266], ["Ca", 0.0156, 0.9353, 0.6542], ["O", 0.2619, 0.0632, 0.909], ["O", 0.8511, 0.7823, 0.6263], ["O", 0.8429, 0.6724, 0.5739], ["Ca", 0.2255, 0.046, 0.778], ["O", 0.8289, 0.9071, 0.681], ["O", 0.3799, 0.1934, 0.5751], ["Ca", 0.2228, 0.2279, 0.8293], ["Ca", 0.5655, 0.7785, 0.7649], ["B", 0.4044, 0.8083, 0.8969], ["Ca", 0.3735, 0.3692, 0.7566], ["B", 0.5232, 0.2768, 0.7024], ["O", 0.2174, 0.0331, 0.6308], ["O", 0.4611, 0.4968, 0.5719], ["O", 0.1967, 0.3644, 0.9653], ["Ca", 0.1536, 0.4499, 0.6896], ["B", 0.3375, 0.4968, 0.5744], ["O", 0.4713, 0.14, 0.7552], ["Ca", 0.2309, 0.152, 0.7049], ["Ca", 0.7591, 0.184, 0.9093], ["O", 0.7046, 0.8008, 0.9639], ["B", 0.2585, 0.562, 0.7377], ["O", 0.6315, 0.2997, 0.9101], ["O", 0.9697, 0.4716, 0.9689], ["O", 0.175, 0.8022, 0.5761], ["O", 0.8541, 0.1068, 0.7243], ["Ca", 0.9846, 0.1289, 0.7657], ["Ca", 0.0279, 0.5429, 0.7609], ["B", 0.4244, 0.9994, 0.7544], ["O", 0.4641, 0.3382, 0.7171], ["O", 0.6426, 0.6741, 0.7345], ["O", 0.7917, 0.6754, 0.8167], ["O", 0.6081, 0.4706, 0.7749], ["Ca", 0.9886, 0.6571, 0.5985], ["O", 0.3919, 0.0419, 0.8075], ["O", 0.3997, 0.4698, 0.9393], ["Ca", 0.825, 0.885, 0.7232], ["Ca", 0.1971, 0.1841, 0.9395], ["O", 0.1438, 0.8127, 0.9643], ["Ca", 0.3364, 0.984, 0.9432], ["O", 0.7596, 0.9999, 0.8409], ["O", 0.4062, 0.9858, 0.852], ["Ca", 0.4988, 0.8185, 0.5963], ["Ca", 0.9306, 0.8044, 0.9488], ["O", 0.931, 0.66, 0.7427], ["Ca", 0.1187, 0.6342, 0.9405], ["O", 0.1682, 0.595, 0.7246], ["O", 0.1209, 0.2297, 0.6741], ["Ca", 0.4296, 0.4402, 0.6441], ["Ca", 0.2137, 0.4895, 0.8042], ["B", 0.8609, 0.3257, 0.7886], ["O", 0.1599, 0.9323, 0.6899], ["O", 0.0636, 0.5109, 0.6362], ["O", 0.304, 0.6125, 0.7621], ["O", 0.9517, 0.3854, 0.9276], ["O", 0.0347, 0.0201, 0.963], ["O", 0.6762, 0.8224, 0.5765], ["Ca", 0.0357, 0.3533, 0.6002], ["Ca", 0.1331, 0.4986, 0.8722], ["O", 0.3027, 0.7933, 0.9151], ["Ca", 0.6947, 0.1605, 0.7362], ["O", 0.8615, 0.1606, 0.5787], ["O", 0.3601, 0.5704, 0.6731], ["O", 0.3838, 0.8679, 0.6304], ["O", 0.5407, 0.9184, 0.9007], ["Ca", 0.2139, 0.185, 0.6021], ["O", 0.5195, 0.9527, 0.7557], ["O", 0.822, 0.3379, 0.6306], ["Ca", 0.3276, 0.8048, 0.7922], ["O", 0.797, 0.3348, 0.766], ["O", 0.4943, 0.3366, 0.6116], ["O", 0.3741, 0.1913, 0.9639], ["O", 0.2877, 0.4661, 0.7268], ["O", 0.3305, 0.6182, 0.5751], ["O", 0.2007, 0.3397, 0.6321], ["Ca", 0.695, 0.3716, 0.6638], ["O", 0.6213, 0.5206, 0.6704], ["O", 0.5068, 0.969, 0.9634], ["O", 0.3324, 0.6175, 0.9631], ["O", 0.6733, 0.4926, 0.9782], ["O", 0.6581, 0.3042, 0.7079], ["O", 0.2132, 0.3682, 0.5745], ["O", 0.3657, 0.7117, 0.8777], ["O", 0.3377, 0.3779, 0.7988], ["B", 0.3131, 0.4843, 0.9556], ["Ca", 0.5867, 0.2705, 0.791], ["Ca", 0.7181, 0.23, 0.5925], ["Ca", 0.6858, 0.7359, 0.6545], ["B", 0.1049, 0.2327, 0.6472], ["Ca", 0.8781, 0.1258, 0.6807], ["O", 0.0272, 0.625, 0.8656], ["O", 0.804, 0.3343, 0.8117], ["Ca", 0.1436, 0.8225, 0.8885], ["Ca", 0.5324, 0.8089, 0.9424], ["Ca", 0.8573, 0.4883, 0.8953], ["Ca", 0.6597, 0.6237, 0.5962], ["Ca", 0.4934, 0.5543, 0.7024], ["Ca", 0.5471, 0.3768, 0.9421], ["O", 0.8849, 0.3163, 0.8772], ["O", 0.1101, 0.6363, 0.7995], ["O", 0.9824, 0.3207, 0.7867], ["O", 0.0715, 0.0609, 0.8039], ["Ca", 0.5479, 0.5535, 0.8112], ["O", 0.526, 0.0206, 0.5782], ["Ca", 0.701, 0.4902, 0.7342], ["O", 0.5104, 0.6527, 0.6241], ["O", 0.474, 0.7217, 0.8087], ["Ca", 0.8737, 0.9612, 0.5978]]}, "structure_after_r2scan": {"lattice_angstrom": [[9.567, 5.524, 0.0], [-9.567, 5.524, 0.0], [0.0, 0.0, 51.965]], "sites_fractional": [["Ga", 0.9932, 0.4959, 0.5413], ["Ga", 0.1632, 0.8285, 0.5414], ["Ga", 0.0071, 0.0023, 0.5411], ["Ga", 0.1666, 0.3334, 0.5377], ["Ga", 0.3277, 0.6658, 0.5381], ["Ga", 0.3363, 0.1699, 0.539], ["Ga", 0.4975, 0.5027, 0.5365], ["Ga", 0.6674, 0.8332, 0.5411], ["Ga", 0.5015, 0.005, 0.5422], ["Ga", 0.6627, 0.3416, 0.5391], ["Ga", 0.8348, 0.6698, 0.5404], ["Ga", 0.8375, 0.1649, 0.5425], ["N", 0.1607, 0.6619, 0.5275], ["N", 0.333, 0.0001, 0.5287], ["N", 0.1711, 0.17, 0.5272], ["N", 0.3302, 0.5016, 0.5254], ["N", 0.4987, 0.8358, 0.5289], ["N", 0.4975, 0.336, 0.5261], ["N", 0.6663, 0.6682, 0.5272], ["N", 0.8355, 0.9998, 0.5286], ["N", 0.6701, 0.1725, 0.5297], ["N", 0.8312, 0.5012, 0.5273], ["N", 0.0024, 0.8355, 0.5277], ["N", 0.9987, 0.3313, 0.5281], ["Ga", 0.165, 0.6659, 0.4902], ["Ga", 0.3331, 0.9991, 0.4907], ["Ga", 0.1669, 0.1665, 0.4898], ["Ga", 0.3326, 0.5002, 0.4887], ["Ga", 0.5005, 0.8343, 0.4907], ["Ga", 0.4997, 0.3332, 0.489], ["Ga", 0.6679, 0.668, 0.4899], ["Ga", 0.834, 0.0003, 0.4909], ["Ga", 0.6677, 0.1674, 0.4911], ["Ga", 0.8335, 0.5007, 0.4902], ["Ga", 0.0006, 0.8338, 0.4905], ["Ga", 0.999, 0.3331, 0.4904], ["N", 0.0, 0.5, 0.4776], ["N", 0.1667, 0.8333, 0.4776], ["N", 0.0, 0.0, 0.4776], ["N", 0.1667, 0.3333, 0.4776], ["N", 0.3333, 0.6667, 0.4776], ["N", 0.3333, 0.1667, 0.4776], ["N", 0.5, 0.5, 0.4776], ["N", 0.6667, 0.8333, 0.4776], ["N", 0.5, 0.0, 0.4776], ["N", 0.6667, 0.3333, 0.4776], ["N", 0.8333, 0.6667, 0.4776], ["N", 0.8333, 0.1667, 0.4776], ["Ga", 0.0, 0.5, 0.44], ["Ga", 0.1667, 0.8333, 0.44], ["Ga", 0.0, 0.0, 0.44], ["Ga", 0.1667, 0.3333, 0.44], ["Ga", 0.3333, 0.6667, 0.44], ["Ga", 0.3333, 0.1667, 0.44], ["Ga", 0.5, 0.5, 0.44], ["Ga", 0.6667, 0.8333, 0.44], ["Ga", 0.5, 0.0, 0.44], ["Ga", 0.6667, 0.3333, 0.44], ["Ga", 0.8333, 0.6667, 0.44], ["Ga", 0.8333, 0.1667, 0.44], ["N", 0.1667, 0.6667, 0.4277], ["N", 0.3333, 1.0, 0.4277], ["N", 0.1667, 0.1667, 0.4277], ["N", 0.3333, 0.5, 0.4277], ["N", 0.5, 0.8333, 0.4277], ["N", 0.5, 0.3333, 0.4277], ["N", 0.6667, 0.6667, 0.4277], ["N", 0.8333, 1.0, 0.4277], ["N", 0.6667, 0.1667, 0.4277], ["N", 0.8333, 0.5, 0.4277], ["N", 0.0, 0.8333, 0.4277], ["N", 1.0, 0.3333, 0.4277], ["Ga", 0.1667, 0.6667, 0.39], ["Ga", 0.3333, 1.0, 0.39], ["Ga", 0.1667, 0.1667, 0.39], ["Ga", 0.3333, 0.5, 0.39], ["Ga", 0.5, 0.8333, 0.39], ["Ga", 0.5, 0.3333, 0.39], ["Ga", 0.6667, 0.6667, 0.39], ["Ga", 0.8333, 1.0, 0.39], ["Ga", 0.6667, 0.1667, 0.39], ["Ga", 0.8333, 0.5, 0.39], ["Ga", 0.0, 0.8333, 0.39], ["Ga", 1.0, 0.3333, 0.39], ["N", 0.0, 0.5, 0.3777], ["N", 0.1667, 0.8333, 0.3777], ["N", 0.0, 0.0, 0.3777], ["N", 0.1667, 0.3333, 0.3777], ["N", 0.3333, 0.6667, 0.3777], ["N", 0.3333, 0.1667, 0.3777], ["N", 0.5, 0.5, 0.3777], ["N", 0.6667, 0.8333, 0.3777], ["N", 0.5, 0.0, 0.3777], ["N", 0.6667, 0.3333, 0.3777], ["N", 0.8333, 0.6667, 0.3777], ["N", 0.8333, 0.1667, 0.3777], ["Ga", 0.0, 0.5, 0.34], ["Ga", 0.1667, 0.8333, 0.34], ["Ga", 0.0, 0.0, 0.34], ["Ga", 0.1667, 0.3333, 0.34], ["Ga", 0.3333, 0.6667, 0.34], ["Ga", 0.3333, 0.1667, 0.34], ["Ga", 0.5, 0.5, 0.34], ["Ga", 0.6667, 0.8333, 0.34], ["Ga", 0.5, 0.0, 0.34], ["Ga", 0.6667, 0.3333, 0.34], ["Ga", 0.8333, 0.6667, 0.34], ["Ga", 0.8333, 0.1667, 0.34], ["N", 0.1667, 0.6667, 0.3277], ["N", 0.3333, 1.0, 0.3277], ["N", 0.1667, 0.1667, 0.3277], ["N", 0.3333, 0.5, 0.3277], ["N", 0.5, 0.8333, 0.3277], ["N", 0.5, 0.3333, 0.3277], ["N", 0.6667, 0.6667, 0.3277], ["N", 0.8333, 1.0, 0.3277], ["N", 0.6667, 0.1667, 0.3277], ["N", 0.8333, 0.5, 0.3277], ["N", 0.0, 0.8333, 0.3277], ["N", 1.0, 0.3333, 0.3277], ["H", 0.3333, 1.0, 0.3081], ["H", 0.1667, 0.1667, 0.3081], ["H", 0.3333, 0.5, 0.3081], ["H", 0.5, 0.8333, 0.3081], ["H", 0.6667, 0.6667, 0.3081], ["H", 0.6667, 0.1667, 0.3081], ["H", 0.8333, 0.5, 0.3081], ["H", 0.0, 0.8333, 0.3081], ["H", 1.0, 0.3333, 0.3081], ["Ga", 0.0009, 0.4955, 0.0033], ["Ga", 0.1585, 0.8286, 0.9987], ["Ga", 0.9996, 0.0055, 0.998], ["Ga", 0.1694, 0.3344, 0.001], ["Ga", 0.3349, 0.6622, 0.9995], ["Ga", 0.3334, 0.1655, 0.9988], ["Ga", 0.5152, 0.4998, 0.0029], ["Ga", 0.6718, 0.8331, 0.9973], ["Ga", 0.498, 0.9968, 0.9971], ["Ga", 0.6671, 0.3463, 0.0018], ["Ga", 0.8176, 0.6487, 0.0035], ["Ga", 0.8332, 0.1739, 0.9976], ["N", 0.1696, 0.6656, 0.0118], ["N", 0.3293, 0.9958, 0.011], ["N", 0.1679, 0.1665, 0.0119], ["N", 0.342, 0.4994, 0.0121], ["N", 0.5019, 0.8311, 0.0108], ["N", 0.4947, 0.3266, 0.0143], ["N", 0.6668, 0.6715, 0.0145], ["N", 0.8319, 0.0059, 0.0105], ["N", 0.6639, 0.1713, 0.0102], ["N", 0.8378, 0.4977, 0.0153], ["N", 0.9884, 0.8276, 0.0109], ["N", 0.0019, 0.3294, 0.0132], ["Ga", 0.168, 0.6678, 0.0497], ["Ga", 0.3335, 0.9998, 0.0489], ["Ga", 0.167, 0.1663, 0.0495], ["Ga", 0.3344, 0.5002, 0.05], ["Ga", 0.5009, 0.8333, 0.0488], ["Ga", 0.4984, 0.3315, 0.0511], ["Ga", 0.6665, 0.6686, 0.0513], ["Ga", 0.833, 0.001, 0.0486], ["Ga", 0.6661, 0.1666, 0.0488], ["Ga", 0.8338, 0.4996, 0.0519], ["Ga", 0.9988, 0.8335, 0.0493], ["Ga", 0.9995, 0.3313, 0.0503], ["N", 0.0, 0.5, 0.0623], ["N", 0.1667, 0.8333, 0.0623], ["N", 0.0, 0.0, 0.0623], ["N", 0.1667, 0.3333, 0.0623], ["N", 0.3333, 0.6667, 0.0623], ["N", 0.3333, 0.1667, 0.0623], ["N", 0.5, 0.5, 0.0623], ["N", 0.6667, 0.8333, 0.0623], ["N", 0.5, 0.0, 0.0623], ["N", 0.6667, 0.3333, 0.0623], ["N", 0.8333, 0.6667, 0.0623], ["N", 0.8333, 0.1667, 0.0623], ["Ga", 0.0, 0.5, 0.1], ["Ga", 0.1667, 0.8333, 0.1], ["Ga", 0.0, 0.0, 0.1], ["Ga", 0.1667, 0.3333, 0.1], ["Ga", 0.3333, 0.6667, 0.1], ["Ga", 0.3333, 0.1667, 0.1], ["Ga", 0.5, 0.5, 0.1], ["Ga", 0.6667, 0.8333, 0.1], ["Ga", 0.5, 0.0, 0.1], ["Ga", 0.6667, 0.3333, 0.1], ["Ga", 0.8333, 0.6667, 0.1], ["Ga", 0.8333, 0.1667, 0.1], ["N", 0.1667, 0.6667, 0.1123], ["N", 0.3333, 1.0, 0.1123], ["N", 0.1667, 0.1667, 0.1123], ["N", 0.3333, 0.5, 0.1123], ["N", 0.5, 0.8333, 0.1123], ["N", 0.5, 0.3333, 0.1123], ["N", 0.6667, 0.6667, 0.1123], ["N", 0.8333, 1.0, 0.1123], ["N", 0.6667, 0.1667, 0.1123], ["N", 0.8333, 0.5, 0.1123], ["N", 0.0, 0.8333, 0.1123], ["N", 1.0, 0.3333, 0.1123], ["Ga", 0.1667, 0.6667, 0.1499], ["Ga", 0.3333, 1.0, 0.1499], ["Ga", 0.1667, 0.1667, 0.1499], ["Ga", 0.3333, 0.5, 0.1499], ["Ga", 0.5, 0.8333, 0.1499], ["Ga", 0.5, 0.3333, 0.1499], ["Ga", 0.6667, 0.6667, 0.1499], ["Ga", 0.8333, 1.0, 0.1499], ["Ga", 0.6667, 0.1667, 0.1499], ["Ga", 0.8333, 0.5, 0.1499], ["Ga", 0.0, 0.8333, 0.1499], ["Ga", 1.0, 0.3333, 0.1499], ["N", 0.0, 0.5, 0.1623], ["N", 0.1667, 0.8333, 0.1623], ["N", 0.0, 0.0, 0.1623], ["N", 0.1667, 0.3333, 0.1623], ["N", 0.3333, 0.6667, 0.1623], ["N", 0.3333, 0.1667, 0.1623], ["N", 0.5, 0.5, 0.1623], ["N", 0.6667, 0.8333, 0.1623], ["N", 0.5, 0.0, 0.1623], ["N", 0.6667, 0.3333, 0.1623], ["N", 0.8333, 0.6667, 0.1623], ["N", 0.8333, 0.1667, 0.1623], ["Ga", 0.0, 0.5, 0.1999], ["Ga", 0.1667, 0.8333, 0.1999], ["Ga", 0.0, 0.0, 0.1999], ["Ga", 0.1667, 0.3333, 0.1999], ["Ga", 0.3333, 0.6667, 0.1999], ["Ga", 0.3333, 0.1667, 0.1999], ["Ga", 0.5, 0.5, 0.1999], ["Ga", 0.6667, 0.8333, 0.1999], ["Ga", 0.5, 0.0, 0.1999], ["Ga", 0.6667, 0.3333, 0.1999], ["Ga", 0.8333, 0.6667, 0.1999], ["Ga", 0.8333, 0.1667, 0.1999], ["N", 0.1667, 0.6667, 0.2122], ["N", 0.3333, 1.0, 0.2122], ["N", 0.1667, 0.1667, 0.2122], ["N", 0.3333, 0.5, 0.2122], ["N", 0.5, 0.8333, 0.2122], ["N", 0.5, 0.3333, 0.2122], ["N", 0.6667, 0.6667, 0.2122], ["N", 0.8333, 1.0, 0.2122], ["N", 0.6667, 0.1667, 0.2122], ["N", 0.8333, 0.5, 0.2122], ["N", 0.0, 0.8333, 0.2122], ["N", 1.0, 0.3333, 0.2122], ["H", 0.3333, 1.0, 0.2319], ["H", 0.1667, 0.1667, 0.2319], ["H", 0.3333, 0.5, 0.2319], ["H", 0.5, 0.8333, 0.2319], ["H", 0.6667, 0.6667, 0.2319], ["H", 0.6667, 0.1667, 0.2319], ["H", 0.8333, 0.5, 0.2319], ["H", 0.0, 0.8333, 0.2319], ["H", 1.0, 0.3333, 0.2319], ["O", 0.8921, 0.3702, 0.6714], ["O", 0.8388, 0.2201, 0.9626], ["O", 0.9593, 0.469, 0.5757], ["O", 0.7524, 0.9052, 0.7708], ["O", 0.9565, 0.1321, 0.6353], ["O", 0.6192, 0.3524, 0.5749], ["O", 0.2279, 0.9042, 0.755], ["B", 0.491, 0.3017, 0.5872], ["Ca", 0.8422, 0.2371, 0.8379], ["O", 0.4178, 0.2115, 0.6786], ["Ca", 0.4084, 0.1681, 0.8826], ["O", 0.9435, 0.6977, 0.9181], ["B", 0.9022, 0.3546, 0.9532], ["O", 0.0859, 0.3707, 0.8393], ["O", 0.1241, 0.151, 0.7452], ["O", 0.0467, 0.0343, 0.5751], ["B", 0.3487, 0.0759, 0.8335], ["Ca", 0.3069, 0.9776, 0.5987], ["Ca", 0.4865, 0.8718, 0.8483], ["Ca", 0.7505, 0.6994, 0.772], ["Ca", 0.0854, 0.7899, 0.7204], ["B", 0.9138, 0.4113, 0.6458], ["Ca", 0.7969, 0.9146, 0.815], ["Ca", 0.2865, 0.6474, 0.6375], ["O", 0.3648, 0.2059, 0.8404], ["Ca", 0.302, 0.9935, 0.6595], ["Ca", 0.8821, 0.5969, 0.826], ["Ca", 0.9832, 0.9385, 0.6542], ["O", 0.2281, 0.0618, 0.9089], ["O", 0.8164, 0.7922, 0.627], ["O", 0.8329, 0.6711, 0.5748], ["Ca", 0.1688, 0.0472, 0.7774], ["O", 0.7965, 0.9145, 0.6812], ["O", 0.3696, 0.1953, 0.5753], ["Ca", 0.1699, 0.2312, 0.8283], ["Ca", 0.5126, 0.784, 0.7642], ["B", 0.3623, 0.7974, 0.8964], ["Ca", 0.3253, 0.3685, 0.7554], ["B", 0.4828, 0.2828, 0.7006], ["O", 0.1864, 0.0283, 0.63], ["O", 0.4547, 0.4992, 0.572], ["O", 0.1864, 0.3665, 0.9655], ["Ca", 0.1213, 0.4583, 0.6884], ["B", 0.3314, 0.4998, 0.5745], ["O", 0.4157, 0.1433, 0.7562], ["Ca", 0.192, 0.1538, 0.7042], ["Ca", 0.7243, 0.1919, 0.9073], ["O", 0.6876, 0.8022, 0.9632], ["B", 0.2094, 0.5673, 0.737], ["O", 0.5947, 0.3029, 0.9083], ["O", 0.9643, 0.472, 0.9689], ["O", 0.1673, 0.8022, 0.5758], ["O", 0.8041, 0.1092, 0.724], ["Ca", 0.9324, 0.1353, 0.7647], ["Ca", 0.9851, 0.5539, 0.7606], ["B", 0.3703, 0.003, 0.7546], ["O", 0.4227, 0.3405, 0.7161], ["O", 0.5978, 0.6805, 0.7351], ["O", 0.736, 0.6826, 0.8155], ["O", 0.5544, 0.4713, 0.7747], ["Ca", 0.9825, 0.6505, 0.5978], ["O", 0.3311, 0.039, 0.8078], ["O", 0.3837, 0.4697, 0.9383], ["Ca", 0.78, 0.8895, 0.7233], ["Ca", 0.1811, 0.1863, 0.9401], ["O", 0.1269, 0.8146, 0.9643], ["Ca", 0.3154, 0.9836, 0.9426], ["O", 0.7071, 0.0097, 0.8397], ["O", 0.3568, 0.9924, 0.8525], ["Ca", 0.4842, 0.8188, 0.5959], ["Ca", 0.9018, 0.8087, 0.949], ["O", 0.8835, 0.6672, 0.7427], ["Ca", 0.0843, 0.6353, 0.9394], ["O", 0.1191, 0.597, 0.7229], ["O", 0.0872, 0.2335, 0.674], ["Ca", 0.4054, 0.4393, 0.6443], ["Ca", 0.1605, 0.4906, 0.8025], ["B", 0.8062, 0.3356, 0.7869], ["O", 0.1269, 0.9377, 0.6889], ["O", 0.0419, 0.513, 0.6364], ["O", 0.243, 0.6154, 0.7618], ["O", 0.9041, 0.3835, 0.9275], ["O", 0.0179, 0.023, 0.9633], ["O", 0.6641, 0.8249, 0.5763], ["Ca", 0.022, 0.3511, 0.6002], ["Ca", 0.0865, 0.507, 0.8694], ["O", 0.2658, 0.7915, 0.9146], ["Ca", 0.6441, 0.1609, 0.7358], ["O", 0.8497, 0.1628, 0.5783], ["O", 0.3309, 0.5711, 0.6724], ["O", 0.3669, 0.8748, 0.6309], ["O", 0.5027, 0.8973, 0.8996], ["Ca", 0.2021, 0.1881, 0.6017], ["O", 0.4659, 0.9567, 0.7548], ["O", 0.799, 0.3474, 0.6295], ["Ca", 0.2745, 0.8084, 0.7928], ["O", 0.7423, 0.3455, 0.7644], ["O", 0.4821, 0.3354, 0.6122], ["O", 0.3601, 0.1918, 0.9637], ["O", 0.2511, 0.4801, 0.7264], ["O", 0.3242, 0.621, 0.5743], ["O", 0.1782, 0.3356, 0.6318], ["Ca", 0.6627, 0.3744, 0.6624], ["O", 0.5947, 0.5273, 0.671], ["O", 0.4885, 0.9697, 0.9626], ["O", 0.3248, 0.6194, 0.9632], ["O", 0.6686, 0.495, 0.9775], ["O", 0.6143, 0.3026, 0.7066], ["O", 0.2058, 0.3716, 0.5746], ["O", 0.3136, 0.7056, 0.8761], ["O", 0.284, 0.3775, 0.7974], ["B", 0.3015, 0.4861, 0.9555], ["Ca", 0.5293, 0.273, 0.7919], ["Ca", 0.7001, 0.2228, 0.5929], ["Ca", 0.6523, 0.7412, 0.6551], ["B", 0.0758, 0.2346, 0.647], ["Ca", 0.8444, 0.1325, 0.6808], ["O", 0.9796, 0.6351, 0.8646], ["O", 0.751, 0.344, 0.8102], ["Ca", 0.1101, 0.8289, 0.8884], ["Ca", 0.5136, 0.8096, 0.9417], ["Ca", 0.8186, 0.4961, 0.8951], ["Ca", 0.6506, 0.6316, 0.5973], ["Ca", 0.4587, 0.5576, 0.7027], ["Ca", 0.5315, 0.3817, 0.9426], ["O", 0.8452, 0.327, 0.8757], ["O", 0.0582, 0.6407, 0.7998], ["O", 0.9268, 0.3283, 0.7846], ["O", 0.0162, 0.0666, 0.803], ["Ca", 0.4935, 0.556, 0.8106], ["O", 0.5117, 0.0191, 0.5778], ["Ca", 0.6588, 0.4804, 0.7355], ["O", 0.4834, 0.6495, 0.6235], ["O", 0.4224, 0.7241, 0.8077], ["Ca", 0.8598, 0.9679, 0.5976]]}, "definitions": "The barrier for holes is the channel's valence edge less the insulator's, and that for electrons is the insulator's conduction edge less the channel's. By our own rule, the glass's valence edge passes over one filled level for every 20 anions, which in oxides usually puts it 0.2 to 0.7 eV under the highest, and with nitrogen can put it further. Its conduction edge passes over up to as many empty levels that are spread over fewer than ten atoms.", "run_times": ["r²SCAN and HSE06 on the channel's crystal (4 atoms): 11 s on 16 vCPUs (Intel Xeon).", "melt, quench and vibrations of the glass with PET-MAD, 6 runs (126 atoms): 1,220 to 2,320 s each on 4 vCPUs (AMD EPYC, Intel Xeon).", "r²SCAN relaxation of the glass in the DFT code, 6 runs (126 atoms): 156 to 1,029 s each on 16 vCPUs (AMD EPYC, Intel Xeon).", "levels of the glass in the DFT code, once with HSE06 and twice with dielectric-dependent PBE0, 6 runs (126 atoms): 625 to 845 s each on 16 vCPUs (Intel Xeon).", "melt and quench of the insulator on the channel with PET-MAD, 10 runs (303 atoms): 606 to 1,333 s each on 16 vCPUs (AMD EPYC, Intel Xeon).", "r²SCAN relaxation of the stack in the DFT code, 10 runs (393 atoms): 496 to 2,220 s each on 16 vCPUs (Intel Xeon)."]}